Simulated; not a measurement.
{"formula": "C5N2S3Cl3", "space_group": "P2_1/c", "property": "Bader charges", "method": {"name": "r²SCAN+rVV10, with Bader's analysis of the density", "program": "our DFT code", "known_error": "In our tests on over 100 crystals, our DFT code's and VASP's mean charges of an element differed by 0.01 e in the median, and by about 0.3 e at most, in perchlorates, where our DFT code's match a calculation with all the electrons."}, "notes": ["Sites are numbered by element in the order of the structure's list, and are given only where an element's atoms differ by 0.05 e or more.", "A Bader charge is not an oxidation state: in a salt it's usually smaller, and in an alloy it also counts how the atoms share the space.", "Our own script averages the atoms' charges, and gives any maximum of the density on a bond between two like atoms of a non-metal or metalloid to those atoms.", "The remaining notes are on the crystal's structure and ground state.", "r²SCAN+rVV10 can choose the wrong magnetic order, or give one to a crystal that really has none."], "caution": "The crystal's structure or ground state is in some doubt; see the notes after the results.", "values": {"mean_charges_e": {"C": 0.29, "N": -1.32, "S": 0.57, "Cl": -0.18}, "charges_of_unlike_sites_e": {"C1": -0.12, "C2": 0.81, "C3": -0.15, "C4": 0.14, "C5": 0.79, "S1": 0.17, "S2": 0.79, "S3": 0.76}, "mean_basin_volumes_Å3": {"C": 8.3, "N": 14.6, "S": 21.4, "Cl": 28.7}}, "structure": {"cell": {"a": 3.794, "b": 17.408, "c": 13.484, "beta": 92.43}, "sites": [["C", "4e", 0.0522, 0.1892, 0.448], ["C", "4e", 0.1186, 0.1147, 0.4113], ["C", "4e", 0.1188, 0.7491, 0.6038], ["C", "4e", 0.1844, 0.6744, 0.5712], ["C", "4e", 0.3605, 0.63, 0.6457], ["N", "4e", 0.2842, 0.0621, 0.4637], ["N", "4e", 0.4336, 0.6642, 0.7307], ["S", "4e", 0.2118, 0.1991, 0.5711], ["S", "4e", 0.2905, 0.7462, 0.2255], ["S", "4e", 0.4054, 0.0867, 0.5771], ["Cl", "4e", 0.0197, 0.5879, 0.2074], ["Cl", "4e", 0.066, 0.6379, 0.4568], ["Cl", "4e", 0.4826, 0.5366, 0.6276]], "relaxed_in": "r²SCAN+rVV10", "starting_structure": "a measured one from the Crystallography Open Database"}, "ground_state": {"method": "r²SCAN+rVV10", "program": "our DFT code", "energy_above_hull_meV_per_atom": 261, "magnetic_order": "ferromagnetic", "kind_of_order_is_decided_in_this_method": false}, "notes_on_the_results": {"notes": ["The remaining notes are on the crystal's structure and ground state.", "The magnetic order is undecided, since a rougher run with opposed spins, which are slight within the atomic spheres, ended near or below parallel spins and wasn't followed up.", "In r²SCAN+rVV10, a gap as narrow as this crystal's is often half the real one, or less."]}, "run_times": {"this_property": ["Our DFT code, r²SCAN+rVV10 single point with Bader charges (52 atoms, 56 k-points, spin-polarised): 2.4 min on 16 vCPUs (Intel Xeon)."]}}